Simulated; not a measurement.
{"formula": "SrThP2S8", "space_group": "P4_2/mbc", "property": "lattice thermal conductivity", "of": {"temperature_K": 300}, "method": {"name": "the phonons' Boltzmann equation with three-phonon, four-phonon and isotope scattering, and wave-like tunnelling between branches, on forces from r²SCAN+rVV10", "program": "The DFT code, phono3py 4.13 and FourPhonon 1.3, with our own scripts for the force constants", "known_error": "In our test of r²SCAN near 300 K on 44 crystals that are bonded in three dimensions, it lay typically 13% above single crystals' measured values and 50% above polycrystals', and one in ten was off by a factor of 2."}, "notes": ["The crystal is taken as perfectly ordered, and any mixing of its elements on one kind of site, as in a solid solution, would usually lower the conductivity, and greatly if their masses differ widely.", "The conductivity is a mean over directions, for the perfect lattice as it is at 0 K, whether or not that survives to this temperature.", "The force constants were fitted to the forces in 30 randomly displaced supercells, with Born charges found by perturbation theory with r²SCAN.", "The strongest bonds set the cubic forces' share, which says little of a loosely held atom.", "The carriers' medians are weighted by the heat that each mode carries, and that of the free path needn't be the product of the other two. These medians follow whichever modes still carry the heat, so more scattering can raise them.", "Branches are counted from the lowest at each wavevector.", "The phonons' mesh has 125 wavevectors, and a listed mode's share of the heat is that of all its equivalent wavevectors together. The modes nearest Γ also stand for the longer waves that the mesh misses, so their shares, and those of the lowest frequencies, depend on the mesh.", "Tunnelling between branches is in the conductivity, and is left out of the shares of the heat and of the medians.", "An element's sites are numbered in the order in which the structure lists them.", "Wavevectors q are in the reciprocal axes of the conventional cell.", "The vibrations are calculated without spin–orbit coupling, which can shift them with such heavy atoms.", "The remaining notes are on the crystal's structure and ground state.", "The gap in r²SCAN+rVV10 is typically 20 to 30% too narrow, by our tests."], "values": {"conductivity_W_per_m_K": 1.9, "conductivity_by_axis_W_per_m_K": {"a": 1.5, "b": 1.5, "c": 2.5}, "isotopically_pure_conductivity_W_per_m_K": 1.9, "conductivity_in_100_nm_grains_W_per_m_K": 1.0, "conductivity_by_axis_within_one_100_nm_grain_W_per_m_K": {"a": 0.85, "b": 0.85, "c": 1.4}, "frequency_below_which_heat_is_carried_in_100_nm_grains_cm-1": {"50%": 34, "90%": 89}, "percent_of_heat_by_the_lowest_three_branches_in_100_nm_grains": 58, "lattice_thermal_diffusivity_mm2_per_s": 1.3, "isochoric_heat_capacity_MJ_per_m3_K": 1.44, "heat_carriers": {"median_free_path_nm": 84, "median_speed_km_per_s": 2.1, "median_lifetime_ps": 31, "percent_of_heat_capacity_that_carries_half_the_heat": 0.3}, "frequency_below_which_heat_is_carried_cm-1": {"50%": 30, "90%": 61}, "percent_of_heat_by_frequency_cm-1": {"0 to 20": 27, "20 to 30": 22, "30 to 40": 31, "40 to 50": 8, "50 to 60": 3, "60 to 70": 3, "70 to 80": 1, "80 to 90": 1, "90 to 100": 1, "over 100": 5}, "percent_of_heat_by_branch": {"1": 26, "2": 26, "3": 20, "4": 9, "5": 6, "6": 1, "7 to 144": 12}, "modes_that_carry_the_most_heat": [{"branch": 3, "at": "q = (0, 0, 1/5)", "equivalent_wavevectors": 2, "frequency_cm-1": 32, "speed_km_per_s": 4.6, "lifetime_ps": 61, "percent_of_heat": 8.5}, {"branch": 1, "at": "q = (1/5, 0, 0)", "equivalent_wavevectors": 4, "frequency_cm-1": 12, "speed_km_per_s": 1.9, "lifetime_ps": 190, "percent_of_heat": 7.7}, {"branch": 4, "at": "q = (1/5, 0, 1/5)", "equivalent_wavevectors": 8, "frequency_cm-1": 38, "speed_km_per_s": 3.9, "lifetime_ps": 23, "percent_of_heat": 7.2}, {"branch": 2, "at": "q = (1/5, 0, 0)", "equivalent_wavevectors": 4, "frequency_cm-1": 13, "speed_km_per_s": 2.2, "lifetime_ps": 98, "percent_of_heat": 5.3}, {"branch": 3, "at": "q = (1/5, 0, 0)", "equivalent_wavevectors": 4, "frequency_cm-1": 22, "speed_km_per_s": 3.5, "lifetime_ps": 37, "percent_of_heat": 5.2}, {"branch": 1, "at": "q = (1/5, 0, 1/5)", "equivalent_wavevectors": 8, "frequency_cm-1": 19, "speed_km_per_s": 2.0, "lifetime_ps": 58, "percent_of_heat": 4.7}, {"branch": 2, "at": "q = (1/5, 0, 1/5)", "equivalent_wavevectors": 8, "frequency_cm-1": 21, "speed_km_per_s": 2.2, "lifetime_ps": 38, "percent_of_heat": 3.9}, {"branch": 3, "at": "q = (1/5, 1/5, 0)", "equivalent_wavevectors": 4, "frequency_cm-1": 31, "speed_km_per_s": 3.3, "lifetime_ps": 30, "percent_of_heat": 3.2}], "heat_capacity_weighted_anharmonic_linewidth_percent_of_frequency": 2.1, "cubic_forces_at_classical_thermal_displacements_percent_of_harmonic": 16, "four_phonon_percent_of_heat_carrying_phonons_scattering": 7, "tunnelling_percent_of_conductivity": 7}, "structure": {"cell": {"a": 11.064, "c": 9.702}, "sites": [["Sr", "4d", 0, 0.5, 0.25], ["Th", "4b", 0, 0, 0.25], ["P", "8h", 0.0353, 0.2414, 0], ["S", "8h", 0.136, 0.0833, 0], ["S", "8h", 0.1369, 0.3911, 0], ["S", "16i", 0.0712, 0.7638, 0.1725]], "relaxed_in": "r²SCAN+rVV10", "starting_structure": "a calculated one from the Materials Project"}, "ground_state": {"method": "r²SCAN+rVV10", "program": "dft", "energy_above_hull_meV_per_atom": 0, "magnetic_order": "none"}, "notes_on_the_results": {"notes": ["The conductivity would be 8% higher without four-phonon scattering, and unchanged in the relaxation-time approximation.", "Our own correction for the longest sound waves, which phono3py's mesh samples poorly, gives 22% of the conductivity.", "The grains' walls are taken to scatter every phonon. The conductivity in grains includes 0.13 W/(m K) of tunnelling, which was calculated again with the walls' scattering added to the modes' widths. The values by axis within one grain include tunnelling.", "Tunnelling isn't calculated again for the mean values without four-phonon scattering and with one isotope of each element, but is held at 0.13 W/(m K).", "By the fitted force constants, the lowest optical mode at Γ is 34 cm⁻¹, moving the atoms mostly perpendicular to c, with 45% of its kinetic energy on Th, 31% on S (12% on S3) and 19% on Sr; and the lowest mode of the waves that double the cell, at X, is 26 cm⁻¹, moving the atoms mostly perpendicular to c, with 42% of its kinetic energy on Th, 35% on S (16% on S3) and 16% on Sr. Under 40 cm⁻¹ the fit can be off by tens of cm⁻¹, and can hide a weak instability. A mode can be low because its atoms are heavy, so these shares needn't show which atom is held most loosely.", "A separate calculation of its harmonic spectrum, by frozen waves, found no imaginary mode at its own wavevectors."]}, "run_times": {"this_property": ["Drawing of randomly displaced supercells: 3 s on 4 vCPUs (Intel Xeon).", "r²SCAN+rVV10 single point, 34 runs: from 23 s (144 atoms, 2 k-points) to 2.2 min (240 atoms, 4 k-points) on 16 vCPUs, summing to 32 min.", "r²SCAN DFPT permittivity and Born charges with their ground state (48 atoms, 3×3×3 k-mesh, further k-points of its own for the field's response): 58 s on 16 vCPUs (AMD EPYC).", "phono3py and FourPhonon, phonon Boltzmann transport with three-phonon scattering and randomly sampled four-phonon processes, after a fit of force constants to given forces (48 atoms, 125 three-phonon q-points): 7.1 min on 16 vCPUs (Intel Xeon).", "Together these used 11 vCPU-hours."]}}